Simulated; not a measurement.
{"formula": "Cs2MnI4", "space_group": "P2_1/m", "property": "magnetic ground state among collinear orders", "method": {"name": "r²SCAN+U+rVV10 (U = 1.7 eV on Mn)", "program": "dft", "known_error": "On oxides and halides with a U in our tests, it told rightly whether a magnet has a net moment or is an antiferromagnet in 158 of 184, missed measured ordered moments by 0.3 μB on average, and gave an order to 10 of 11 that really have none. Its competing phases and elements may have used any of our builds. Put on one zero, their energies agreed within 0.13 meV per atom in nine of ten, but about one magnetic run in fifty ended in another state."}, "notes": ["The moments are spins alone, and a site's is that within a sphere whose radius is about 0.4 of its atom's shortest bond.", "The values with spin–orbit coupling rest on a further run, with no atom moved and the spins started along c. All the others leave it out.", "In our tests on five chlorides and bromides, the gap in r²SCAN with a U was up to 1.5 eV too narrow.", "With spin–orbit coupling a gap in r²SCAN+U+rVV10 is usually too narrow, so it needn't be nearer the real one than the gap without."], "caution": "Some of these results are doubtful; see the notes after them.", "values": {"magnetic_order": "antiferromagnetic", "kind_of_order_is_decided_in_this_method": true, "net_moment_μB_per_formula_unit": 0.0, "site_moments_μB": {"Mn": [4.49, -4.49]}, "with_spin_orbit": {"sizes_of_spin_moments_μB": {"Mn": 4.48}}, "without_it_on_the_same_k_points": {"sizes_of_spin_moments_μB": {"Mn": 4.49}}, "list_of_orders": [{"order": "the ground state's order (spins opposed in half of the Mn–Mn pairs at 6.90 Å, half at 7.06 Å and half at 7.64 Å)", "energy_meV_per_magnetic_atom": -1.0}, {"order": "spins opposed in none of the Mn–Mn pairs at 6.90 Å, all at 7.06 Å and all at 7.64 Å", "energy_meV_per_magnetic_atom": -0.8}, {"order": "spins opposed in all of the Mn–Mn pairs at 6.90 Å, all at 7.06 Å and all at 7.64 Å", "energy_meV_per_magnetic_atom": -0.6}, {"order": "spins opposed in none of the Mn–Mn pairs at 6.90 Å, none at 7.06 Å and all at 7.64 Å", "energy_meV_per_magnetic_atom": -0.6}, {"order": "parallel spins", "energy_meV_per_magnetic_atom": 0}]}, "structure": {"cell": {"a": 7.73, "b": 8.198, "c": 10.942, "beta": 110.39}, "sites": [["Cs", "2e", 0.1847, 0.25, 0.4049], ["Cs", "2e", 0.3069, 0.25, 0.9675], ["Mn", "2e", 0.6853, 0.25, 0.778], ["I", "2e", 0.854, 0.25, 0.0436], ["I", "2e", 0.9167, 0.25, 0.6425], ["I", "4f", 0.4568, 0.5096, 0.7128]], "relaxed_in": "r²SCAN+U+rVV10 (U = 1.7 eV on Mn)", "starting_structure": "a calculated one, made by putting other elements into a structure from the Materials Project or the Crystallography Open Database and relaxing it with the learned potential PET-OMat"}, "ground_state": {"method": "r²SCAN+U+rVV10", "program": "dft", "energy_above_hull_meV_per_atom": 5}, "notes_on_the_results": {"notes": ["By their coarse meshes of k-points, the list's energies can be several meV off.", "Spins are opposed in half of the Mn–Mn pairs at 6.90 Å and in half at 7.06 Å. The spins form alternating (112) layers, 3.3 Å apart. With its spins parallel, the net moment is 5.00 μB per formula unit, which counts the spin outside the spheres too.", "This is the lowest state found from nine collinear starts. The list's distances and energies, per Mn, are from rougher runs with fewer k-points, on the structure relaxed from parallel spins. With the full k-points, and relaxed only where that promised a gain, this state lies 0.9 meV per Mn below parallel spins. Relaxing this order promised next to no gain, so its structure is the one to which the parallel start relaxed. The list leaves out further states, from −0.4 up.", "The ground state's band edges weren't searched for again with spin–orbit coupling, so its gap with that may be too wide."]}}